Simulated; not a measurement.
{"material": "amorphous Zn₈₀Ge₂₀ oxide", "nominal_atomic_percent": {"Ge": 9.09, "O": 54.55, "Zn": 36.36}, "how_its_cells_were_made": "The learned potential PET-MAD-S 1.6 cooled 6 melts of about 99 atoms (starting temperature 2900 to 3500 K) at 64 to 76 K/ps, with its pressure corrected to DFT's, to 45% of their starting temperature, and then to 300 K in a few ps. VASP, in r²SCAN+rVV10 without spin, then relaxed each glass's atoms and volume at 0 K. Springs kept the hot anions from pairing. So fast a quench leaves more disorder than a real glass has, and the composition may really crystallise or unmix.", "cells": 6, "density": {"method": "The volume that VASP's r²SCAN+rVV10 gave after the learned potential's quench.", "known_error": "It was 4% from the measured density (root mean square) in 45 oxide glasses and dense films.", "g_per_cm3": 5.21}, "thermal_conductivity": {"method": "Calculated by the harmonic theory of Allen and Feldman, in r²SCAN+rVV10 without spin, by our plane-wave PAW DFT code. That relaxed each cell's atoms again at its volume, to 0.003 eV/Å, and found its force constants by perturbation theory, at 500 eV and Γ. They were interpolated to 4×4×4 wavevectors, with the long-ranged forces of the Born charges. A mode's diffusivity sums its couplings to the others by the heat flux, and we gave that sum's delta function a Gaussian's standard deviation of 0.93 to 0.98 meV, which is four spacings of the lower half of the modes. The modes have Bose–Einstein statistics, and the structure is frozen at every temperature. Anharmonicity, the long free paths of sound waves, any electrons' heat and a film's interfaces are left out.", "known_error": "It usually reads low, and it failed its check on films. For about 55 bulk oxide glasses at room temperature, it gave a median 0.8 of the measured value, and 0.65 to 1.1 for eight in ten. About a quarter of those were measured as diffusivities, which we multiplied by our own heat capacities. For 19 oxide and nitride films the median was 0.8 too, but that range was 0.5 to 1.6, and it predicted the changes between one laboratory's films no better than assuming none. In–Zn and In–Ga–Zn oxides read 0.45 to 0.75, and no oxide of Hf or Zr could be checked. Other temperatures are nearly unchecked, and the cold values can be much lower still, as Si₃N₄'s was at 100 K.", "numerical_tests": "In tests on three to fourteen oxide cells each, other k-points, a higher cutoff or HSE06 moved the value at 300 K by under 2%. Twice the atoms moved Al₂O₃'s by 2%, and SiO₂'s by −1 ± 8%. VASP's force constants, with our own sum, agreed within 3% in two cells.", "at_300_k_w_per_m_k": 0.699, "its_standard_error_over_the_cells": 0.02, "by_cell_at_300_k_w_per_m_k": {"1": 0.639, "2": 0.738, "3": 0.722, "4": 0.701, "5": 0.732, "6": 0.664}, "thermal_diffusivity_at_300_k_mm2_per_s": 0.27, "by_temperature_w_per_m_k": {"100 K": 0.445, "150 K": 0.554, "200 K": 0.623, "250 K": 0.668, "300 K": 0.699, "400 K": 0.737, "500 K": 0.758, "600 K": 0.77}}, "minimum_thermal_conductivity": {"method": "Cahill and Pohl's formula, for comparison, with the speeds of sound from Voigt's averages of VASP's r²SCAN+rVV10 elastic constants. For those a learned potential proposed how the ions follow a strain.", "known_error": "For about 75 oxides and nitrides, the value at 300 K was a median 1.0 times the measured one, and 0.7 to 1.6 for eight in ten. Such cells' Young's moduli average about a fifth under the measured ones, so the speeds are probably a tenth low.", "longitudinal_and_transverse_speeds_km_per_s": [4.92, 2.43], "at_300_k_w_per_m_k": 0.91, "at_high_temperature_w_per_m_k": 1.0}, "thermodynamics": {"method": "Our harmonic sums over the same r²SCAN+rVV10 modes of our DFT code, at constant volume.", "known_error": "They weren't checked against measurements. They leave out anharmonicity, expansion, the glass transition and the configurational entropy.", "heat_capacity_j_per_g_k": {"100 K": 0.238, "150 K": 0.333, "200 K": 0.405, "250 K": 0.458, "300 K": 0.497, "400 K": 0.547, "500 K": 0.575, "600 K": 0.593}, "vibrational_entropy_at_300_k_j_per_k_and_mole_of_atoms": 22.6, "zero_point_energy_mev_per_atom": 63.0}, "vibrations": {"method": "Our sums over the same harmonic r²SCAN+rVV10 modes and Allen–Feldman diffusivities of our DFT code, with the cells pooled. A participation ratio is 1 where all atoms share a mode's energy equally.", "known_error": "They weren't checked against measurements. In four cells of various glasses, VASP's wavenumbers agreed within about 5 cm⁻¹ (root mean square). So small a cell describes the lowest band poorly, and overstates a localised mode's participation ratio.", "columns": ["per cent of the modes", "their mean diffusivity in mm²/s", "per cent of the conductivity at 300 K", "their mean participation ratio at Γ", "per cent of the infrared intensity at Γ, by the Born charges of every cell"], "by_wavenumber_per_cm": {"0 to 50": [2.1, 0.769, 7.5, 0.2, 0.2], "50 to 100": [10.9, 0.422, 21.7, 0.34, 1.0], "100 to 150": [13.7, 0.376, 23.8, 0.37, 2.2], "150 to 200": [9.7, 0.322, 14.0, 0.39, 3.7], "200 to 250": [8.3, 0.259, 9.3, 0.4, 3.8], "250 to 300": [7.1, 0.171, 5.0, 0.35, 4.5], "300 to 350": [6.3, 0.13, 3.2, 0.27, 7.8], "350 to 400": [4.9, 0.134, 2.4, 0.21, 10.4], "400 to 450": [5.3, 0.154, 2.8, 0.19, 15.5], "450 to 500": [5.7, 0.178, 3.2, 0.2, 10.9], "500 to 550": [5.7, 0.177, 2.9, 0.18, 9.2], "550 to 600": [4.8, 0.141, 1.8, 0.15, 5.3], "600 to 650": [3.8, 0.082, 0.7, 0.08, 3.6], "650 to 700": [2.5, 0.073, 0.4, 0.07, 6.0], "700 to 750": [3.3, 0.096, 0.6, 0.08, 6.8], "750 to 800": [3.8, 0.082, 0.5, 0.07, 5.6], "800 to 850": [1.7, 0.067, 0.2, 0.05, 2.5], "850 to 900": [0.4, 0.035, 0.0, 0.02, 0.9]}}, "dielectric_response": {"method": "Perturbation theory in r²SCAN+rVV10 by our DFT code, on a shifted 2×2×2 mesh, with the ions' part from the harmonic modes at Γ. One soft mode can dominate that part in a cell, so these are medians over every cell.", "known_error": "These weren't themselves checked against measurements. In 356 oxide cells both constants were a median 2% above those of a method in VASP, whose static constant erred by about 25% against measured oxides. That one was 1.6 to 1.8 times too high for five of nine films with much La or Zr, and only 0.4 to 0.6 of the four highest measured constants, those of Nb₂O₅, SrTa₂O₆, LaLuO₃ and a bismuth borate.", "electronic_dielectric_constant": 3.85, "static_dielectric_constant": 11.2, "mean_born_charges_e": {"Ge": 3.24, "O": -1.95, "Zn": 2.1}}, "run_times": ["r²SCAN+rVV10 relaxation, perturbation theory with a field and Allen–Feldman sums in our DFT code, 6 runs (99 atoms): 450 to 692 s each on 16 vCPUs (AMD EPYC)."]}